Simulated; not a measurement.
{"series": "A molecule breaks one of a surface atom's bonds (the etchant: HX; the proton's relay: none; the surface: Si(100)-(2×1), with one X on each dimer atom; the site: 1; the bond: to *SiX (a dimer bond), with H going to the reacting atom; the atom's end groups: X; the atom's bonds to the solid: 3; the reacting element: C)", "what_changes": "the halogen X", "about": "These values are gathered from the members' own records, and the series may have further members that aren't given here. A pair of members is compared in the methods that have both. The methods disagree on it if two put it in opposite orders, each by more than any stated margin, and it's otherwise too close to tell if one is within that margin. Signs are counted likewise. A percentage is null where the mean size is within the margin. Agreement between methods doesn't show that they're right.", "quantities": [{"quantity": "the adsorption energy, in eV", "methods_and_checks": [{"for": ["F"], "about": "Plane-wave PAW DFT on slabs in VASP 6.6.1, with no zero-point terms. A learned potential proposed the structures, r²SCAN+rVV10 converged them, and any other method is a single point on those. Where 17 saddles from the same search were set against experiments, mostly for small molecules on silicon and metals, r²SCAN+rVV10's energy from the gas was off by 0.38 eV on average (70% of their mean size), and too low in 16. Against seven measured activation energies of eliminations from silanes, halodisilanes and germanes in the gas, r²SCAN+rVV10 with zero-point terms was off by 0.18 eV on average (8%), and missed our mark on the changes between like reactions (0.28 eV off, or about 100% of their mean size). On those molecules ωB97M-V (7%) and CCSD(T) (5%) met our marks. The highest step of one atom's removal didn't predict the measured activation energies of eight whole etches of Si and SiO₂, and missed our mark. Three of those, all by halogens or their atoms, had a stage for which no path to a stable product was found, and the other five were off by 0.8 eV on average (about 80%). These checks, and any counts of repeated searches, are from calculations in our DFT code, another code. The quickest 26 of 28 steps that were searched afresh in both codes had the same sort of outcome, though in one a search found only a part of the path. Their r²SCAN+rVV10 barriers and other energies differed by a mean 0.018 eV (under 2%), and by at most 0.05 eV but for two reaction energies (0.13 and 0.28 eV), whose searches probably found different products. The other 2 weren't compared. RPBE has no dispersion term, so can put a state that dispersion binds, as it does a large adsorbed molecule, far too high. The methods' agreement is therefore also counted without it."}, {"for": ["Cl"], "about": "Plane-wave PAW DFT on slabs in VASP 6.6.1, with no zero-point terms. A learned potential proposed the structures, r²SCAN+rVV10 converged them, and any other method is a single point on those. Where 17 saddles from the same search were set against experiments, mostly for small molecules on silicon and metals, r²SCAN+rVV10's energy from the gas was off by 0.38 eV on average (70% of their mean size), and too low in 16. Against seven measured activation energies of eliminations from silanes, halodisilanes and germanes in the gas, r²SCAN+rVV10 with zero-point terms was off by 0.18 eV on average (8%), and missed our mark on the changes between like reactions (0.28 eV off, or about 100% of their mean size). On those molecules ωB97M-V (7%) and CCSD(T) (5%) met our marks. The highest step of one atom's removal didn't predict the measured activation energies of eight whole etches of Si and SiO₂, and missed our mark. Three of those, all by halogens or their atoms, had a stage for which no path to a stable product was found, and the other five were off by 0.8 eV on average (about 80%). These checks, and any counts of repeated searches, are from calculations in our DFT code, another code. The quickest 26 of 28 steps that were searched afresh in both codes had the same sort of outcome, though in one a search found only a part of the path. Their r²SCAN+rVV10 barriers and other energies differed by a mean 0.018 eV (under 2%), and by at most 0.05 eV but for two reaction energies (0.13 and 0.28 eV), whose searches probably found different products. The other 2 weren't compared. RPBE has no dispersion term, so can put a state that dispersion binds, as it does a large adsorbed molecule, far too high. The methods' agreement is therefore also counted without it. A value “on a cluster” is a hybrid's on the slab, corrected to the named method on a cluster that is cut from it, and so isn't independent of that hybrid's."}], "members": [{"member": "F", "r²SCAN+rVV10": -0.43, "HSE06-D3(BJ)": -0.31, "rev-vdW-DF2": -0.36, "RPBE": 0.01}, {"member": "Cl", "r²SCAN+rVV10": -0.16, "HSE06-D3(BJ)": -0.16, "rev-vdW-DF2": -0.15, "RPBE": 0.03, "ωB97M-V on a cluster": -0.15}], "agreement": {"margin": 0.03, "all methods but RPBE and ωB97M-V on a cluster": {"on_each_member's_sign": {"agree": 2, "disagree": 0}, "on_each_pair's_order": {"agree": 1, "disagree": 0}}, "all methods": {"on_each_member's_sign": {"agree": 0, "disagree": 0, "too_close_to_tell": 2}, "on_each_pair's_order": {"agree": 0, "disagree": 0, "too_close_to_tell": 1}}, "HSE06-D3(BJ) against r²SCAN+rVV10": {"on_each_member's_sign": {"agree": 2, "disagree": 0}, "on_each_pair's_order": {"agree": 1, "disagree": 0}, "mean_difference": 0.06, "mean_absolute_difference_as_percent_of_the_mean_size": 20.3, "mean_absolute_difference_in_changes_between_members_as_percent_of_their_mean_size": 44.4}, "rev-vdW-DF2 against r²SCAN+rVV10": {"on_each_member's_sign": {"agree": 2, "disagree": 0}, "on_each_pair's_order": {"agree": 1, "disagree": 0}, "mean_difference": 0.04, "mean_absolute_difference_as_percent_of_the_mean_size": 13.6, "mean_absolute_difference_in_changes_between_members_as_percent_of_their_mean_size": 22.2}, "RPBE against r²SCAN+rVV10": {"on_each_member's_sign": {"agree": 0, "disagree": 0, "too_close_to_tell": 2}, "on_each_pair's_order": {"agree": 0, "disagree": 0, "too_close_to_tell": 1}, "mean_difference": 0.315, "mean_absolute_difference_as_percent_of_the_mean_size": 106.8, "mean_absolute_difference_in_changes_between_members_as_percent_of_their_mean_size": 92.6}}}, {"quantity": "the reaction energy, in eV", "methods_and_checks": [{"for": ["F"], "about": "Plane-wave PAW DFT on slabs in VASP 6.6.1, with no zero-point terms. A learned potential proposed the structures, r²SCAN+rVV10 converged them, and any other method is a single point on those. Where 17 saddles from the same search were set against experiments, mostly for small molecules on silicon and metals, r²SCAN+rVV10's energy from the gas was off by 0.38 eV on average (70% of their mean size), and too low in 16. Against seven measured activation energies of eliminations from silanes, halodisilanes and germanes in the gas, r²SCAN+rVV10 with zero-point terms was off by 0.18 eV on average (8%), and missed our mark on the changes between like reactions (0.28 eV off, or about 100% of their mean size). On those molecules ωB97M-V (7%) and CCSD(T) (5%) met our marks. The highest step of one atom's removal didn't predict the measured activation energies of eight whole etches of Si and SiO₂, and missed our mark. Three of those, all by halogens or their atoms, had a stage for which no path to a stable product was found, and the other five were off by 0.8 eV on average (about 80%). These checks, and any counts of repeated searches, are from calculations in our DFT code, another code. The quickest 26 of 28 steps that were searched afresh in both codes had the same sort of outcome, though in one a search found only a part of the path. Their r²SCAN+rVV10 barriers and other energies differed by a mean 0.018 eV (under 2%), and by at most 0.05 eV but for two reaction energies (0.13 and 0.28 eV), whose searches probably found different products. The other 2 weren't compared. RPBE has no dispersion term, so can put a state that dispersion binds, as it does a large adsorbed molecule, far too high. The methods' agreement is therefore also counted without it."}, {"for": ["Cl"], "about": "Plane-wave PAW DFT on slabs in VASP 6.6.1, with no zero-point terms. A learned potential proposed the structures, r²SCAN+rVV10 converged them, and any other method is a single point on those. Where 17 saddles from the same search were set against experiments, mostly for small molecules on silicon and metals, r²SCAN+rVV10's energy from the gas was off by 0.38 eV on average (70% of their mean size), and too low in 16. Against seven measured activation energies of eliminations from silanes, halodisilanes and germanes in the gas, r²SCAN+rVV10 with zero-point terms was off by 0.18 eV on average (8%), and missed our mark on the changes between like reactions (0.28 eV off, or about 100% of their mean size). On those molecules ωB97M-V (7%) and CCSD(T) (5%) met our marks. The highest step of one atom's removal didn't predict the measured activation energies of eight whole etches of Si and SiO₂, and missed our mark. Three of those, all by halogens or their atoms, had a stage for which no path to a stable product was found, and the other five were off by 0.8 eV on average (about 80%). These checks, and any counts of repeated searches, are from calculations in our DFT code, another code. The quickest 26 of 28 steps that were searched afresh in both codes had the same sort of outcome, though in one a search found only a part of the path. Their r²SCAN+rVV10 barriers and other energies differed by a mean 0.018 eV (under 2%), and by at most 0.05 eV but for two reaction energies (0.13 and 0.28 eV), whose searches probably found different products. The other 2 weren't compared. RPBE has no dispersion term, so can put a state that dispersion binds, as it does a large adsorbed molecule, far too high. The methods' agreement is therefore also counted without it. A value “on a cluster” is a hybrid's on the slab, corrected to the named method on a cluster that is cut from it, and so isn't independent of that hybrid's."}], "members": [{"member": "F", "r²SCAN+rVV10": -2.48, "HSE06-D3(BJ)": -2.32, "rev-vdW-DF2": -2.22, "RPBE": -1.83}, {"member": "Cl", "r²SCAN+rVV10": -1.41, "HSE06-D3(BJ)": -1.43, "rev-vdW-DF2": -1.26, "RPBE": -0.4, "ωB97M-V on a cluster": -1.41}], "agreement": {"margin": 0.03, "all methods but RPBE and ωB97M-V on a cluster": {"on_each_member's_sign": {"agree": 2, "disagree": 0}, "on_each_pair's_order": {"agree": 1, "disagree": 0}}, "all methods": {"on_each_member's_sign": {"agree": 2, "disagree": 0}, "on_each_pair's_order": {"agree": 1, "disagree": 0}}, "HSE06-D3(BJ) against r²SCAN+rVV10": {"on_each_member's_sign": {"agree": 2, "disagree": 0}, "on_each_pair's_order": {"agree": 1, "disagree": 0}, "mean_difference": 0.07, "mean_absolute_difference_as_percent_of_the_mean_size": 4.6, "mean_absolute_difference_in_changes_between_members_as_percent_of_their_mean_size": 16.8}, "rev-vdW-DF2 against r²SCAN+rVV10": {"on_each_member's_sign": {"agree": 2, "disagree": 0}, "on_each_pair's_order": {"agree": 1, "disagree": 0}, "mean_difference": 0.205, "mean_absolute_difference_as_percent_of_the_mean_size": 10.5, "mean_absolute_difference_in_changes_between_members_as_percent_of_their_mean_size": 10.3}, "RPBE against r²SCAN+rVV10": {"on_each_member's_sign": {"agree": 2, "disagree": 0}, "on_each_pair's_order": {"agree": 1, "disagree": 0}, "mean_difference": 0.83, "mean_absolute_difference_as_percent_of_the_mean_size": 42.7, "mean_absolute_difference_in_changes_between_members_as_percent_of_their_mean_size": 33.6}}}]}